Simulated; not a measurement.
{"formula": "Ba2Au4SnBi3", "space_group": "P-4m2", "property": "optical response and colour of a metal", "method": {"name": "r²SCAN+rVV10", "program": "dft", "known_error": "In our tests on 21 metals, its reflectance near 633 nm missed the measured one by 4 percentage points in the median, but by 19 to 28 in copper, TiN and AuAl₂, and in an earlier test by 38 in VN."}, "notes": ["The spectrum is that of independent particles, without local fields or spin–orbit coupling. The free electrons' damping isn't calculated, but taken as 0.1 eV. The transitions between bands are smeared by 0.1 eV, and their lifetimes, which would smooth peaks and dips, are left out.", "A reflectance is a flat surface's at normal incidence, and the colour is that of its mirror reflection in daylight. They and ε are means over polarisations. The film is free-standing and has that mean ε, and the sunlight is AM1.5G. The sphere is far smaller than the wavelength, and a value for a range is a mean over photon energy. The dip is the lowest clear local minimum from 390 to 750 nm, and its place is only rough.", "r²SCAN+rVV10 puts the filled d bands of Au too high, so any transitions from them begin too low, in a true metal by some tenths of an eV.", "The lowest plasmon is taken as the first energy at which ε₁ rises through zero with an ε₂ under 2, or under 5 if that zero is sharp. The strongest peak of energy loss can lie far higher. Over 8 eV ε₁ often grazes zero, so the plasmon can be many eV wide, and another zero could have counted. Its energy hasn't been tested against measurement."], "values": {"unscreened_plasma_energy_of_free_electrons_eV": 3.44, "least_unscreened_plasma_energy_over_polarisations_eV": 2.24, "polarisation_of_plasmon_and_onset": "across c", "lowest_plasmon_eV": 10.82, "interband_onset_eV": null, "reflectance_percent": {"450 nm": 48, "550 nm": 53, "633 nm": 55, "650 nm": 55}, "permittivity_at_633_nm": {"ε1": -1.5, "ε2": 19}, "dip_in_reflectance": {"wavelength_nm": 440, "reflectance_percent": 48}, "interband_ε2": {"0.5 eV": 67, "0.75 eV": 28, "1 eV": 20, "1.25 eV": 19, "1.5 eV": 19, "2 eV": 18, "3 eV": 13, "5 eV": 7.0}, "plasmonic_quality_−ε1/ε2_at_633_nm": 0.08, "colour_CIELAB": {"L*": 78, "a*": 0, "b*": 5, "C*": 5}, "sunlight_absorbed_by_an_opaque_piece_percent": 43, "daylight_through_a_10_nm_film_percent": 27, "width_of_hyperbolic_range_eV": 0.0, "absorption_of_a_small_sphere_in_water_um2_per_um3": {"400 to 700 nm": 18, "700 to 1350 nm": 6.2}, "mean_interband_ε2_from_800_to_2500_nm": 26}, "structure": {"cell": {"a": 4.998, "c": 11.168}, "sites": [["Ba", "2g", 0, 0.5, 0.2387], ["Au", "1a", 0, 0, 0], ["Au", "1b", 0.5, 0.5, 0], ["Au", "2g", 0, 0.5, 0.6221], ["Sn", "1c", 0.5, 0.5, 0.5], ["Bi", "1d", 0, 0, 0.5], ["Bi", "2g", 0, 0.5, 0.8719]], "relaxed_in": "r²SCAN+rVV10", "starting_structure": "a calculated one from the Alexandria database"}, "ground_state": {"method": "r²SCAN+rVV10", "program": "dft", "energy_above_hull_meV_per_atom": 26, "magnetic_order": "none"}, "notes_on_the_results": {"notes": ["The free electrons' plasma energy is 3.44 eV (3.9 across c and 2.2 along c). The plasmon is given for light polarised across c, where the crystal conducts best. With the transitions between bands, the lowest plasmon lies at 10.82 eV, where that polarisation's ε₁ rises through zero and ε₂, with the free electrons' part, is 0.99.", "For light polarised across c, the ε₂ of the transitions between bands is already over 1 at 0.3 eV, the lowest energy that is looked at, so no onset is given. A clear window, in which it stays under 1 just above the plasmon, is looked for only where the plasmon lies under 5 eV.", "At 633 nm, by axis, ε is −3.6 + 19i across c and 2.8 + 19i along c. Depending on the polarisation, it reflects 57% across c and 51% along c, a contrast of 6 points.", "The absorption of a small sphere of it in water has no strong, clear peak between 0.5 and 5 eV, but rises to 70 μm² per μm³ by 5 eV. The sphere's plasmon needs ε₁ near −3.5 and a small ε₂.", "From 0.87 eV to 2.81 eV, ε₁ is negative for one polarisation and positive for another, and that is the widest of several such stretches. But to count as hyperbolic it has to be larger in size than ε₂ in both, and no such range is 0.05 eV wide. Within that stretch it comes nearest at 1.06 eV, where ε is −16 + 22i across c and 11 + 15i along c."]}, "run_times": {"this_property": ["r²SCAN+rVV10 single point with independent-particle optics (10 atoms, 216 k-points, 165 bands, k·p interpolation between the k-points): 2.2 min on 4 vCPUs (AMD EPYC)."]}}